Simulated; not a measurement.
{"formula": "RhBi", "space_group": "Pnma", "property": "band gap", "method": {"name": "HSE06, without phonons or spin–orbit coupling, but for the values that name the coupling", "program": "dft", "known_error": "In our tests HSE06 closed several narrow gaps, of up to 0.3 eV, and an optical one of 0.75 eV. A zero can also be false where the real crystal has a lower symmetry."}, "caution": "The crystal's structure or ground state is in some doubt; see the notes after the results.", "values": {"band_gap_eV": 0.0, "band_gap_with_spin_orbit_eV": 0.0}, "measured": ["Measured on BiRh (B8_1, P63/mmc): band gap 0 eV (a metal, no gap)."], "structure": {"cell": {"a": 6.216, "b": 4.014, "c": 6.586}, "sites": [["Rh", "4c", 0.0057, 0.25, 0.1951], ["Bi", "4c", 0.2014, 0.25, 0.5936]], "relaxed_in": "r²SCAN", "starting_structure": "a calculated one from the Alexandria database"}, "ground_state": {"method": "r²SCAN", "program": "dft", "energy_above_hull_meV_per_atom": 16, "band_gap_eV": 0.0, "band_gap_with_spin_orbit_eV": 0.0, "magnetic_order": "none"}, "notes_on_the_results": {"notes": ["When HSE06 is made self-consistent with spin–orbit coupling, there is still no gap.", "The remaining notes are on the crystal's structure and ground state.", "Started from a learned potential's guess instead, DFT relaxes the crystal into another form, with space group Pnma and 21.00 Å³ per atom, which is 16 meV per atom lower.", "The crystal lies 16 meV per atom above another structure of this formula, a measured one (COD 9008914) in space group P6_3/mmc."]}, "run_times": {"this_property": ["HSE06 single point with band energies (8 atoms, 108 k-points, bands at 9 k-points): 25 s on 16 vCPUs (AMD EPYC).", "r²SCAN+SOC single point with band energies (8 atoms, 168 k-points, with a search for the band edges over many further k-points): 17 s on 16 vCPUs (AMD EPYC).", "HSE06+SOC single point with band energies (8 atoms, 108 k-points, bands at 5 k-points): 2.1 min on 32 vCPUs (AMD EPYC).", "Together these used 79 vCPU-minutes."]}}